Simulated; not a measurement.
{"formula": "AuCrSnSe3", "space_group": "Cmcm", "property": "Mössbauer parameters", "of": {"nucleus": "119Sn"}, "method": {"name": "r²SCAN", "program": "dft", "known_error": "In our tests its isomer shifts missed 27 measured ones by 0.12 mm/s on average, and its splittings were typically a quarter off, and too large for tin(II)."}, "notes": ["The parameters are for atoms at rest. Velocities are for the γ ray of 23.87 keV. The splitting has the sign of eQVzz, for the excited level's tabulated quadrupole moment Q of −132 mb (Stone, IAEA, INDC(NDS)-0833, 2021).", "The hyperfine field rests on the calculated magnetic order, leaves out its orbital and dipolar parts, and isn't given as a value. At Sb in Pd₂MnSb it was 15% too large (Phys. Rev. C 13, OSTI 7362589).", "The isomer shift is against CaSnO₃ or SnO₂, from the density at the nucleus by a straight line that is fitted to the measured shifts of 27 sites. How well it ranks similar crystals hasn't been tested.", "Spin–orbit coupling is left out, which can move the gradients at and beside Au and Sn. In our tests it moved some heavy elements' by next to nothing, and Bi's in Bi₂Se₃ by over half.", "The gradients are those of the magnetic state, whose order, uneven filling of the orbitals or slight distortion can give a site a gradient or an asymmetry that the structure's symmetry forbids.", "Where the asymmetry is near 1, the signs and Vzz's axis say little.", "The remaining notes are on the crystal's structure and ground state.", "Without a U, r²SCAN can turn an insulating sulfide or selenide with moments into a metal, as r²SCAN did GaV₄S₈ in our tests, though most such metals had no gap in HSE06 either.", "r²SCAN can give a metal moments that are too large, or that the real one lacks, and can choose the wrong order."], "values": {"sites": {"Sn": {"isomer_shift_mm_per_s": 2.97, "quadrupole_splitting_mm_per_s": -1.13, "Vzz_1e21_V_per_m2": 12.2, "asymmetry": 0.86, "Vzz_axis": "along c", "contact_hyperfine_field_T": null}}}, "structure": {"cell": {"a": 3.833, "b": 14.097, "c": 10.311}, "sites": [["Au", "4c", 0, 0.3368, 0.25], ["Cr", "4a", 0, 0, 0], ["Sn", "4c", 0, 0.6854, 0.25], ["Se", "4c", 0, 0.0432, 0.25], ["Se", "8f", 0, 0.3795, 0.0185]], "relaxed_in": "r²SCAN", "starting_structure": "a calculated one from the Open Quantum Materials Database"}, "ground_state": {"method": "r²SCAN", "program": "dft", "energy_above_hull_meV_per_atom": 43, "magnetic_order": "ferromagnetic"}, "notes_on_the_results": {"notes": ["At Sn the calculation gives a contact hyperfine field of −33.4 T, counted as positive along the crystal's net spin moment.", "By Löwdin's projections, Sn's valence shell holds 1.75 s and 1.97 p electrons, of which the p orbital along the axis of Vzz holds 0.57 electrons, and the two across it 0.70 each on average. These counts move charge from anions to cations, so they compare only between sites with like neighbours, and to about 0.03 electron. In our tests an imbalance of under 0.2 electron followed the gradient poorly. In a few test crystals an s electron was worth about +3.6 mm/s of shift, and a p electron −0.4."]}, "run_times": {"this_property": ["r²SCAN single point with electric field gradients, 2 runs (12 atoms, spin-polarised): 41 s (432 k-points) and 87 s (800 k-points) on 16 vCPUs (AMD EPYC).", "r²SCAN single point (12 atoms, 432 k-points, spin-polarised): 63 s on 16 vCPUs (AMD EPYC).", "Together these used 51 vCPU-minutes."]}}